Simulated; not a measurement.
{"formula": "Pt3Sn", "space_group": "Pm-3m", "property": "surface energy and work function", "of": {"face": "(1 1 0)", "terminations": ["PtSn, with 2 Pt at 1.42 Å beneath it as cut", "2 Pt, with PtSn at 1.42 Å beneath it as cut"]}, "method": {"name": "r²SCAN on a slab", "program": "dft", "known_error": "In our r²SCAN tests, work functions were 0.2 eV too low on average and up to 0.7 (37 faces of 16 crystals), and five elements' mean surface energies within 21% of measurement; compounds' are untested."}, "notes": ["The surface stress is rough: in our test on one face of a metal, it went from 0.8 to 1.9 N/m with the mesh and the thickness.", "The cut breaks 26.2 Pt–Pt (2.85 Å) and 26.2 Pt–Sn (2.85 Å) bonds per nm², for the two new faces together.", "The slab's two sides differ, so its energy and stress are their means, and any pair of numbers is in the order of the terminations.", "The slab is bare and stoichiometric. A learned potential (PET-OMat) chose its cut and starting positions, from which r²SCAN relaxed it, with its middle held. A reconstruction may have been missed, and no other thickness was tried.", "The values leave out spin–orbit coupling."], "values": {"mean_surface_energy_J_per_m2": 1.67, "work_function_eV": [4.49, 4.89], "mean_tensile_surface_stress_averaged_over_directions_N_per_m": 0.8, "outer_atoms_move_out_from_slab_middle_A": [{"Pt": -0.22, "Sn": -0.02}, {"Pt": -0.21}]}, "structure": {"cell": {"a": 4.025}, "sites": [["Pt", "3c", 0, 0.5, 0.5], ["Sn", "1a", 0, 0, 0]], "relaxed_in": "r²SCAN", "starting_structure": "a measured one from the Crystallography Open Database", "slab": {"atoms": 20, "thickness_A": 14.2, "surface_cell": {"a": 4.03, "b": 5.69, "gamma": 90.0}}}, "ground_state": {"method": "r²SCAN", "program": "dft", "energy_above_hull_meV_per_atom": 0, "magnetic_order": "none"}, "notes_on_the_results": {"notes": ["Another cut of this face gives 1.61 J/m².", "Another cut of this face gives 1.65 J/m².", "The remaining notes are on the crystal's structure and ground state.", "Spin–orbit coupling takes the ground state's density of states at the Fermi level from 0.30 to 0.37 per eV per atom."]}, "run_times": {"this_property": ["The learned potential PET-OMat, first guess at the structure, which DFT may not use (4 atoms): 11 s on 4 vCPUs (Intel Xeon).", "The learned potential PET-OMat, screening and relaxations of candidate slabs, 3 runs (at most 112 atoms): from 35 s (1 face) to 78 s (8 faces) on 16 vCPUs (AMD EPYC), summing to 2.5 min.", "r²SCAN relaxation in a fixed cell, 6 runs (cell with vacuum): from 45 s (28 atoms, 49 k-points, 4 steps) to 6.7 min (40 atoms, 35 k-points, 4 steps) on 16 vCPUs, summing to 18 min.", "r²SCAN single point, 5 runs (cell with vacuum): from 18 s (28 atoms, 100 k-points) to 84 s (40 atoms, 70 k-points) on 16 vCPUs (AMD EPYC), summing to 4.9 min.", "r²SCAN single point, 6 runs: from 33 s (4 atoms, 3,332 k-points) to 2.8 min (8 atoms, 1,610 k-points) on 4 vCPUs (Intel Xeon), summing to 8.6 min.", "Together these used 7.4 vCPU-hours.", "These runs were for 6 cuts of its faces together."]}}